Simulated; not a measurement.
{"formula": "Gd2Cu2O2TeSe", "space_group": "P4mm", "property": "Bader charges", "method": {"name": "r²SCAN, with Bader's analysis of the density", "program": "our DFT code", "known_error": "In our tests on over 100 crystals, our DFT code's and VASP's mean charges of an element differed by 0.01 e in the median, and by about 0.3 e at most, in perchlorates, where our DFT code's match a calculation with all the electrons."}, "notes": ["A Bader charge is not an oxidation state: in a salt it's usually smaller, and in an alloy it also counts how the atoms share the space.", "Our own script averages the atoms' charges, and gives any maximum of the density on a bond between two like atoms of a non-metal or metalloid to those atoms.", "The values leave out spin–orbit coupling.", "The remaining notes are on the crystal's structure and ground state.", "The gap in r²SCAN is typically 20 to 30% too narrow, by our tests.", "With spin–orbit coupling a gap in r²SCAN is usually too narrow, so it needn't be nearer the real one than the gap without.", "r²SCAN can choose the wrong magnetic order, or give one to a crystal that really has none."], "caution": "The crystal's structure or ground state is in some doubt; see the notes after the results.", "structure": {"cell": {"a": 3.966, "c": 9.062}, "sites": [["Gd", "1a", 0, 0, 0], ["Gd", "1b", 0.5, 0.5, 0.2498], ["Cu", "2c", 0.5, 0, 0.6534], ["O", "2c", 0.5, 0, 0.1254], ["Te", "1a", 0, 0, 0.4578], ["Se", "1b", 0.5, 0.5, 0.8194]], "relaxed_in": "r²SCAN", "starting_structure": "a calculated one from the Open Quantum Materials Database"}, "values": {"mean_charges_e": {"Gd": 2.05, "Cu": 0.29, "O": -1.37, "Te": -0.91, "Se": -1.04}, "mean_basin_volumes_Å3": {"Gd": 15.7, "Cu": 13.8, "O": 12.7, "Te": 32.5, "Se": 25.7}}, "ground_state": {"method": "r²SCAN", "program": "our DFT code", "energy_above_hull_meV_per_atom": 49, "magnetic_order": "ferrimagnetic", "kind_of_order_is_decided_in_this_method": false}, "notes_on_the_results": {"notes": ["The remaining notes are on the crystal's structure and ground state.", "The magnetic order is undecided, since the lowest states are too close to rank with confidence. Its opposed Gd moments are equal, as in an antiferromagnet, and it counts as ferrimagnetic only because no symmetry relates their sites."]}, "run_times": {"this_property": ["Our DFT code, r²SCAN single point with Bader charges (8 atoms, 256 k-points, spin-polarised): 2.8 min on 4 vCPUs (Intel Xeon)."]}}